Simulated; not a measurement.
{"formula": "CsAmTe4", "space_group": "P4/nbm", "property": "Bader charges", "method": {"name": "r²SCAN+rVV10, with Bader's analysis of the density", "program": "our DFT code", "known_error": "In our tests on over 100 crystals, our DFT code's and VASP's mean charges of an element differed by 0.01 e in the median, and by about 0.3 e at most, in perchlorates, where our DFT code's match a calculation with all the electrons."}, "notes": ["A Bader charge is not an oxidation state: in a salt it's usually smaller, and in an alloy it also counts how the atoms share the space.", "Our own script averages the atoms' charges, and gives any maximum of the density on a bond between two like atoms of a non-metal or metalloid to those atoms.", "Electrons between the atoms, as in an electride, count as an atom's unless the density has a maximum there.", "The values leave out spin–orbit coupling.", "The remaining notes are on the crystal's structure and ground state.", "Nearly all the compounds of Am from which the hull is built are copies of like elements' compounds, so a missing competing phase is likelier than usual.", "A partly filled 5f shell has several states in r²SCAN, and a calculation can end in one that is up to 0.1 eV per atom above the lowest, with another gap and another ranking of the magnetic orders. In our tests, r²SCAN's volumes for metals with moments on americium ran from 4 to 15% too large. In our tests against measurement, r²SCAN bound trivalent americium too weakly, by about 0.8 eV for each Am atom, and tetravalent by 0.4. So it can make americium divalent where it really isn't.", "The ground state's moments on americium are the spins alone, without the orbital moments that spin–orbit coupling brings. In trivalent americium, the usual kind, the orbital moment cancels the spin, so americium may really have no moment.", "DFT can miss strong correlation in the 5f bands of americium, so the real states at the Fermi level may be quite different.", "r²SCAN+rVV10 can give a metal moments that are too large, or that the real one lacks, and can choose the wrong order."], "caution": "The crystal's structure or ground state is in some doubt; see the notes after the results.", "values": {"mean_charges_e": {"Cs": 0.77, "Am": 1.45, "Te": -0.56}, "mean_basin_volumes_Å3": {"Cs": 40.9, "Am": 22.8, "Te": 40.0}}, "structure": {"origin_choice": 2, "cell": {"a": 6.842, "c": 9.683}, "sites": [["Cs", "2a", 0.25, 0.25, 0], ["Am", "2b", 0.25, 0.25, 0.5], ["Te", "8m", 0.1058, 0.8942, 0.2986]], "relaxed_in": "r²SCAN+rVV10", "starting_structure": "a guess, made by putting other elements into another crystal's structure, with its cell estimated from like compounds, by learned potentials and a fit to DFT's volumes"}, "ground_state": {"method": "r²SCAN+rVV10", "program": "our DFT code", "energy_above_hull_meV_per_atom": 9, "magnetic_order": "antiferromagnetic", "kind_of_order_is_decided_in_this_method": false}, "notes_on_the_results": {"notes": ["The remaining notes are on the crystal's structure and ground state.", "The magnetic order is undecided, since the lowest states are too close to rank with confidence.", "In its magnetic order, a distortion strains the crystal by up to 0.2%, which is averaged out in the structure that is given.", "Spin–orbit coupling takes the ground state's density of states at the Fermi level from 0.48 to 0.88 per eV per atom. So large a change may come from a sharp peak, and is then unreliable."]}, "run_times": {"this_property": ["Our DFT code, r²SCAN+rVV10 single point with Bader charges (24 atoms, 96 k-points, spin-polarised): 2.5 min on 16 vCPUs (Intel Xeon)."]}}